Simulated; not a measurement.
{"step": "SiIN(C(CH3)(NCH(CH3)2))(CH(CH3)2)* → iPr-amd* + SiI*", "abbreviations": {"iPr-amd": "N,N'-diisopropylacetamidinate, C8H17N2"}, "face": "NiSi₂(111)", "about": "Part of a network of reactions for the thermal atomic layer deposition of NiSi2 on itself. The slab was cut from the crystal at rev-vdW-DF2's lattice (a = 5.437 Å), and is 10.9 Å thick, with its lowest 50% of atoms held and Si outermost. In rev-vdW-DF2 it had the lowest surface energy of 18 endings of 9 low-index faces that aren't polar, each in its smallest cell, at chemical potentials midway between those of the film's equilibria with its two neighbouring solids. In rev-vdW-DF2's tests of this slab with Cl, CO and an adatom, a finer k-mesh than the energies' moved an energy of adsorption by up to 0.02 eV (2.5%), a wider cell (where the site was the same) by 0.009 eV (1.1%), and more held layers by 0.01 eV (1.2%), where the percentages are of those energies' mean size.", "method": "Plane-wave PAW DFT in our DFT code. rev-vdW-DF2 made the structures and vibrations, from starts that learned potentials proposed, and r²SCAN+rVV10, optB88-vdW and RPBE are single points on those structures. optB88-vdW is close kin to rev-vdW-DF2, so their agreement shows little, and RPBE has no dispersion, so it binds large fragments too weakly. A star marks what is adsorbed. Each fragment is alone in its cell on a clean face, where a film that grows is crowded and rough. Energies are electronic, with no zero-point energy unless they say so. The slab is Ni48Si96, with its lowest 72 atoms held, in a cell of 1.54 nm² by 30 Å, with a dipole correction. Its k-mesh is 2×2 shifted for structures and 2×2 shifted for energies, which are extrapolated from a Gaussian smearing of 0.2 eV. Each energy had a search for lower electronic states. rev-vdW-DF2's also tested for a magnet, and the other methods have spin only where it found one. Wavenumbers are with the slab held still, so by the reduced mass the stretch of a bond to one of its atoms is too low, by up to about half where that atom is much the lighter. Reactants and products are each at their lowest found, and apart, from runs that aren't among those timed here. Atoms count as bonded within 1.22 times the sum of their covalent radii plus 0.1 Å, and hollows of different stacking aren't told apart.", "search": "The learned potential PET-MAD began 18 scans and 40 guesses with the bonds half made, and refined the lowest, which it also tried at 24 other places. Another learned potential climbed from 32 copies of the lowest tops. DFT tried 3 of the lowest paths, and a lower one may exist. Moves between sites and conformers are taken to be faster than the step. One calculator jumped between all these structures, which is the likely cause of any warning on its trajectory's energy.", "known_errors": ["Against 15 barriers of small molecules on Ru, Rh, Ir and NiAl, derived from measurements (three are those of functionals that match molecular beams, one of them RPBE), the mean absolute error was 0.41 eV (46% of the mean size) in rev-vdW-DF2, 0.50 (55%) in r²SCAN+rVV10, 0.35 (39%) in optB88-vdW and 0.16 (18%) in RPBE. On average rev-vdW-DF2 put the 7 from the gas 0.56 eV (77%) too low, the 5 splittings on the surface 0.29 eV (31%) too low and the 3 recombinations 0.28 eV (22%) too high. In rev-vdW-DF2, 29 differences between them of over 0.2 eV (0.87 on average) were 58% off, and 86% had the right sign. So rev-vdW-DF2 missed our pass mark (0.2 eV and 25%, with differences under 50% off and 85% right in sign). RPBE met it. Trends between faces are barely tested. No measured case had a halogen, a precursor or a large ligand, or was on Mo or a silicide.", "A random 162 steps were searched again on PET-MAD alone, about three times as hard and from another seed. In rev-vdW-DF2 its top was over 0.1 eV lower (about 14% of a typical barrier) in 24, and that much higher in 11. Only 10 of the lower ones were converged saddles that lead to the products, and those were at most 0.5 eV lower.", "As a test of the program alone, VASP made r²SCAN+rVV10 single points on the same structures for 1099 steps of smaller fragments without spin. Its barriers differed from our DFT code's by a mean 0.004 eV (0.6% of their mean size), and by at most 0.03."], "outcome": "The top is a saddle that was converged on DFT's forces, with a negative curvature along its mode. DFT relaxations from its two sides gave the structures before and after it. Those could stop at 0.05 eV/Å, so either may be a shelf and no true minimum.", "top_above_the_reactants_eV": {"rev-vdW-DF2": 0.98, "r²SCAN+rVV10": 1.22, "optB88-vdW": 0.91, "RPBE": 0.93, "range": "0.31 eV, 31% of their mean size (0.31 eV without RPBE)"}, "reaction_energy_eV": {"rev-vdW-DF2": -0.1, "r²SCAN+rVV10": -0.06, "optB88-vdW": -0.1, "RPBE": -0.21, "range": "0.15 eV, 128% of their mean size (0.04 eV without RPBE)", "signs": "agree"}, "rates": {"about": "By transition-state theory, at kT/h over the highest in free energy of the top and the two sides, with no tunnelling, diffusion or count of equivalent paths. Where two fragments meet, a constant is per site, and is to be multiplied by both coverages. The adsorbate's atoms vibrate harmonically on a rigid slab, with imaginary modes and those under 50 cm⁻¹ raised to that, which understates the entropy of what is loosely bound.", "°C": [200, 300, 400], "forward": {"rev-vdW-DF2_zero_point_change_to_the_top_eV": -0.05, "rev-vdW-DF2_prefactor_over_the_top_at_300_°C_per_s": "9.7e+12", "log10_rate_constant_per_s": {"rev-vdW-DF2": [3.0, 4.8, 6.1], "r²SCAN+rVV10": [0.5, 2.7, 4.3], "optB88-vdW": [3.7, 5.4, 6.6], "RPBE": [3.6, 5.3, 6.5], "range": [3.2, 2.7, 2.3], "range_without_RPBE": [3.2, 2.7, 2.3]}}, "backward": {"rev-vdW-DF2_zero_point_change_to_the_top_eV": -0.01, "rev-vdW-DF2_prefactor_over_the_top_at_300_°C_per_s": "1.7e+12", "log10_rate_constant_per_s": {"rev-vdW-DF2": [0.9, 2.9, 4.3], "r²SCAN+rVV10": [-1.3, 1.1, 2.7], "optB88-vdW": [1.6, 3.5, 4.8], "RPBE": [0.3, 2.4, 3.8], "range": [2.9, 2.4, 2.1], "range_without_RPBE": [2.9, 2.4, 2.1]}}}, "in_rev-vdW-DF2": {"apart": {"SiIN(C(CH3)(NCH(CH3)2))(CH(CH3)2)*": "N to 1 Si; Si to 1 Ni and 2 Si", "iPr-amd*": "N to 1 Si (×2)", "SiI*": "Si to 1 Ni and 2 Si; I to 1 Si"}, "along_the_path": {"before": {"eV_against_the_top_on_the_structures_mesh": -1.0, "parting_N17–Si18_Å": 1.82, "bonded": "N to 1 Si; Si to 1 Ni and 2 Si"}, "top": {"eV_against_the_top_on_the_structures_mesh": 0.0, "parting_N17–Si18_Å": 2.62, "bonded": "N to 1 Si; Si to 1 Ni and 2 Si"}, "after": {"eV_against_the_top_on_the_structures_mesh": -0.56, "parting_N17–Si18_Å": 3.62, "bonded": "N to 1 Si (×2); Si to 1 Ni and 2 Si"}}, "at_the_top": {"bonds_to_the_slab_Å": {"N6–Si(s)": [1.85], "Si18–Ni(s)": [2.31], "Si18–Si(s)": [2.35, 2.36]}, "own_bonds_Å": {"C1–C5": 1.51, "C5–N6": 1.36, "N6–C7": 1.49, "C7–C9": 1.53, "C7–C13": 1.53, "C5–N17": 1.33, "Si18–I19": 2.53, "N17–C20": 1.49, "C20–C22": 1.53, "C20–C26": 1.54}, "bader_charge_e": -0.68, "bader_charges_e": {"C1": 0.02, "C5": 0.98, "N6": -1.37, "C7": 0.32, "C9": 0.02, "C13": 0.02, "N17": -1.12, "Si18": 0.48, "I19": -0.45, "C20": 0.32, "C22": 0.02, "C26": 0.01}, "work_function_eV": {"clean": 4.74, "with_it": 4.04}, "d_band_centre_of_the_bonded_atoms_when_clean_eV": -2.66, "largest_move_of_a_slab_atom_Å": 0.85, "wavenumbers_cm-1": "111i 31 33 52 57 65 83 97 105 128 136 157 174 183 194 200 218 225 249 267 300 327 341 378 387 403 410 427 460 565 580 677 750 805 856 897 902 908 930 932 985 1006 1027 1107 1111 1118 1121 1145 1167 1289 1294 1318 1337 1344 1351 1357 1371 1374 1404 1419 1426 1427 1430 1434 1441 1442 1447 1452 1462 1468 2877 2879 2938 2941 2946 2949 2968 2998 3002 3009 3011 3014 3019 3027 3028 3060 3110", "structure_Å": "C1 0.00 0.00 4.35; H2 -0.04 0.95 4.89; H3 -1.02 -0.40 4.31; H4 0.62 -0.70 4.92; C5 0.53 0.20 2.95; N6 1.13 -0.84 2.31; C7 1.29 -2.21 2.89; H8 1.56 -2.81 2.00; C9 0.03 -2.87 3.45; H10 -0.86 -2.61 2.85; H11 -0.17 -2.63 4.50; H12 0.15 -3.97 3.38; C13 2.50 -2.30 3.82; H14 2.66 -3.35 4.11; H15 2.38 -1.71 4.74; H16 3.41 -1.94 3.31; N17 0.42 1.36 2.30; Si18 2.81 1.58 1.23; I19 4.28 1.47 3.28; C20 -0.08 2.61 2.93; H21 -0.04 3.33 2.09; C22 0.85 3.22 3.99; H23 1.86 3.38 3.58; H24 0.96 2.61 4.90; H25 0.45 4.20 4.29; C26 -1.55 2.57 3.37; H27 -1.93 3.60 3.46; H28 -1.70 2.08 4.35; H29 -2.17 2.05 2.63; Si(s) 1.95 -0.54 0.68; Ni(s) 3.60 1.78 -0.93; Si(s) 2.36 3.57 0.06"}}, "notes": ["Whatever has over nine atoms other than H is in a wider cell than the rest. Each energy is taken against its own cell's clean slab."], "notes_on_the_results": {"doubts": ["The top moves an atom of the slab by 0.85 Å, so it doesn't simply lie on the face as that was cut."]}, "run_times": ["a search for a fragment's poses with the learned potential PET-MAD (173 atoms): 1,948 s on 16 vCPUs (Intel Xeon).", "a search for a step's saddles with the learned potential PET-MAD (173 atoms): 5,062 s on 16 vCPUs (Intel Xeon).", "rev-vdW-DF2 search for a saddle and its ends in our DFT code, with the learned potential PET-MAD choosing the steps, 3 runs (173 atoms): 1,449 to 12,642 s each on 16 vCPUs (AMD EPYC, Intel Xeon).", "rev-vdW-DF2 relaxation of a slab in our DFT code (144 atoms): 56 s on 16 vCPUs (AMD EPYC).", "rev-vdW-DF2 single point on a slab in our DFT code, with a search for lower electronic states, 3 runs (144 to 173 atoms): 43 to 505 s each on 16 vCPUs (AMD EPYC).", "r²SCAN+rVV10 single point on a slab in our DFT code, with a search for lower electronic states, 2 runs (144 to 173 atoms): 229 s each on 16 vCPUs (AMD EPYC).", "optB88-vdW single point on a slab in our DFT code, with a search for lower electronic states, 2 runs (144 to 173 atoms): 49 to 136 s each on 16 vCPUs (AMD EPYC, Intel Xeon).", "RPBE single point on a slab in our DFT code, with a search for lower electronic states, 2 runs (144 to 173 atoms): 35 to 88 s each on 16 vCPUs (AMD EPYC, Intel Xeon).", "searches for saddles and their ends with a learned potential, and not DFT (173 atoms): 18 s on one shared H100.", "rev-vdW-DF2 relaxation of a held top in our DFT code, with the learned potential PET-MAD choosing the steps (173 atoms): 229 s on 16 vCPUs (Intel Xeon).", "rev-vdW-DF2 force constants of an adsorbate by finite differences in our DFT code, 5 runs (173 atoms): 1,102 to 3,690 s each on 16 vCPUs (AMD EPYC, Intel Xeon)."]}